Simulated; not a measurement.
{"stack_from_the_bottom_up": "Al(111) | RuAl(110)", "subject": "The electrical resistance and the adhesion of a clean, sharp join of two conductors, as at the floor of a via in a chip's wiring.", "series": ["Sharp joins with Al(111) (what changes is the other conductor, and with it the match of the lattices)", "Sharp joins with RuAl(110) (what changes is the other conductor, and with it the match of the lattices)"], "method": {"structure": "Plane-wave PAW r²SCAN in our DFT code, at 0 K, with a smooth cutoff centred on 450 eV and no spin–orbit coupling. The slab has 135 atoms and 89 Å², with vacuum beyond it and a dipole correction. Its crystals share one plane lattice, at which each bulk was relaxed along the normal. Each lead's outer planes keep that bulk's spacing, and the upper ones move as one block. The rest was relaxed with 10 k-points in the plane and 0.2 eV of Gaussian smearing, without spin.", "search": "The learned potentials PET-MAD-XS and PET-MAD proposed forms, in 360 relaxations and short anneals. Those varied each crystal's translation and twin, and the number of each lead's atoms at its face (by whole formula units), which come from or go to its bulk. 2 of 2 independent searches ended within 0.01 J/m² of PET-MAD's lowest. r²SCAN relaxed 6 forms, and the lowest that kept both leads' crystals whole is given. The faces, their terminations and orientation, and the repeat were chosen, and not searched. The interfaces were kept sharp, so mixing and reaction weren't tried.", "resistance": "Landauer transmission at zero bias between two semi-infinite perfect crystals, from plane-wave PAW DFT in our DFT code, in r²SCAN, PBEsol and LAK (the meta-GGA of Lebeda, Aschebrock and Kümmel), all on one structure. The junction's potential comes from a slab of 257 atoms, with about 15 Å or more of each crystal, k-points that span 38 Å or more, a Gaussian smearing of 0.1 eV and no search for lower electronic states. Each crystal's potential comes from a bulk run of its own. The plane waves fade out smoothly around 450 eV in r²SCAN, 360 eV in PBEsol and 570 eV in LAK. The conductance per area, G, is averaged over the electrons' energies at 300 K, with the atoms at rest, and is summed over 58 inequivalent k-points in r²SCAN, on a fixed mesh of 14×8. With G₁ and G₂ the perfect crystals' ballistic conductances, the specific resistance is 1/G − (1/G₁ + 1/G₂)/2, a formula that takes the arriving electrons' directions to be randomised. 1 fΩ m² is 10⁻¹⁵ Ω m².", "adhesion": "The work of adhesion parts two materials. A bare lead is left with a perfect, pure face, for which any atoms come from or go to its bulk. Each half keeps the stack's plane lattice, and was shaken and relaxed by r²SCAN, with no search for reconstructions. The energies are single points with 18 k-points and 0.15 eV of smearing, extrapolated to none, each with a search for lower electronic states, which tries other magnetic orders in r²SCAN only. PBEsol and RPBE use r²SCAN's structures, scaled evenly to their own mean volume of the two leads."}, "checks_and_errors": {"resistance": "This method missed its lab check. On sharp joins of 27 pairs of elemental metals, the main method differed from the resistances measured in cold, mostly sputtered multilayers by a factor of 1.8 on average, with 16 too high, and several off by over threefold. A magnet counted by a quarter of the sum of its two spins' resistances. Without the 4 pairs that mix most in those samples the mean factor was 1.6. Where two pairs' measurements differ by over 75%, it ordered them rightly 83% of the time. Through a layer of h-BN it was many orders of magnitude under the one measurement, whose transferred sheet may not have been in clean contact. We found no usable measurement for a conducting liner, a residue or a compound's join. As a second code, SIESTA with TBtrans repeated 88 of our smaller junctions in PBEsol, on the same structures and by the same formula. Of those, 53 had a liner or residue, and 81 were drawn at random. It gave no result on 2 more. It hadn't finished 2 more. Our DFT code's whole resistance differed from SIESTA's by a median 1.9%, and by at most 17%.", "adhesion": "Works of adhesion missed our lab check, on 12 similar pairs, nearly all with Cu. Clean cells at 0 K differed from the measurements, most of which were made hot, by 99% of their size on average (10 too high).", "our_tests_of_these_stacks": "In 12 stacks, longer leads with refined k-points moved the resistance by under 4%, but by 9% through graphene. In eight, denser k-points moved the work by under 1%. Relaxing 4 Å more of each lead moved the work by up to 3%, and the resistance by up to 4% in six joins and by 5, 9 and 21% through three crystalline films. In 12 joins drawn at random, a search of twice the effort from another seed found a form over 0.01 J/m² lower once, by 0.02 J/m². Another orientation can change both values far more. ", "limits": "A real join is often rough, mixed or contaminated. A small repeat has no widely spaced misfit dislocations, and fixes the crystals' orientation and strain."}, "layers_in_r²SCAN": {"lower Al": {"crystal": "fcc", "surface_cells": 13, "principal_strains_in_the_plane_percent": [0.2, -1.2], "strain_along_the_normal_percent": 0.4}, "upper RuAl": {"crystal": "CsCl type", "surface_cells": 7, "principal_strains_in_the_plane_percent": [1.2, -0.2], "strain_along_the_normal_percent": -0.4, "least_angle_between_its_closest_rows_and_those_of_the_crystal_below_deg": 0}, "atoms_added_to_the_lower_and_the_upper_lead's_perfect_face": [0, 0]}, "resistance": {"by_method": {"r²SCAN": {"specific_resistance_fOhm_m2": 1.35, "conductance_per_fOhm_m2": 0.4828, "perfect_crystal's_ballistic_conductance_per_fOhm_m2": {"lower Al": 1.4, "upper RuAl": 1.36}, "percent_of_channels_reflected": {"lower Al": 65.6, "upper RuAl": 64.6}, "percent_that_must_reflect_for_want_of_a_channel_at_the_same_wavevector_of_this_cell": {"lower Al": 8.0, "upper RuAl": 6.0}, "change_in_the_resistance_on_every_other_k_point_percent": -0.4}, "PBEsol": {"specific_resistance_fOhm_m2": 1.28, "conductance_per_fOhm_m2": 0.5048, "perfect_crystal's_ballistic_conductance_per_fOhm_m2": {"lower Al": 1.49, "upper RuAl": 1.37}, "percent_of_channels_reflected": {"lower Al": 66.1, "upper RuAl": 63.0}, "percent_that_must_reflect_for_want_of_a_channel_at_the_same_wavevector_of_this_cell": {"lower Al": 12.0, "upper RuAl": 3.0}, "change_in_the_resistance_on_every_other_k_point_percent": 0.1}, "LAK": {"specific_resistance_fOhm_m2": 1.4, "conductance_per_fOhm_m2": 0.4697, "perfect_crystal's_ballistic_conductance_per_fOhm_m2": {"lower Al": 1.38, "upper RuAl": 1.36}, "percent_of_channels_reflected": {"lower Al": 66.0, "upper RuAl": 65.5}, "percent_that_must_reflect_for_want_of_a_channel_at_the_same_wavevector_of_this_cell": {"lower Al": 8.0, "upper RuAl": 7.0}, "change_in_the_resistance_on_every_other_k_point_percent": 0.0}}, "range_across_methods_as_percent_of_their_mean": 9.0, "what_it_adds_to_a_via_of_10_by_10_nm_in_r²SCAN_ohm": 13.5, "specific_resistance_if_the_join_scattered_every_electron_at_random_from_r²SCAN's_leads_fOhm_m2": 0.723}, "adhesion": {"lower Al | upper RuAl": {"work_of_adhesion_J_m2": {"r²SCAN": 3.84, "PBEsol": 3.88, "RPBE": 3.2}, "work_functions_of_the_parted_faces_in_r²SCAN_eV": {"lower half": 4.11, "upper half": 4.78}}}, "with_copper_for_comparison": {"Cu(111) | Al(111)": {"specific_resistance_fOhm_m2": {"r²SCAN": 0.381, "PBEsol": 0.328, "LAK": 0.408}, "work_of_adhesion_J_m2": {"r²SCAN": 2.55, "PBEsol": 2.68, "RPBE": 1.96}}, "Cu(111) | RuAl(110)": {"specific_resistance_fOhm_m2": {"r²SCAN": 1.05, "PBEsol": 1.0, "LDA": 0.997}, "work_of_adhesion_J_m2": {"r²SCAN": 3.15, "PBEsol": 3.33, "RPBE": 2.43}, "notes": ["r²SCAN's resistance is with spin, and with moments of up to 0.3 μB at or near the join. Without spin the same structure has 1.02 fΩ m² (4% less). PBEsol and LDA lost those moments, which may be an artefact of r²SCAN, so the value without spin is the one to compare across methods."]}}, "bonds_and_charges_in_r²SCAN": {"lower Al | upper RuAl": {"spacing_of_the_two_first_layers_A": 2.16, "their_ranges_of_heights_A": [0.27, 0.52], "pairs_of_the_two_materials": {"Al-Al": {"shortest_A": 2.71, "within_2.9_A": {"per_nm2": 15.7, "mean_A": 2.76}}, "Al-Ru": {"shortest_A": 2.44, "within_3.19_A": {"per_nm2": 25.9, "mean_A": 2.63}}}, "atoms_at_the_interface": {"lower Al": {"Al": {"atoms": 13, "mean_bader_charge_e": 0.74, "mean_hirshfeld_moment_muB": 0.0}}, "upper RuAl": {"Ru": {"atoms": 7, "mean_bader_charge_e": -2.95, "mean_hirshfeld_moment_muB": 0.0}, "Al": {"atoms": 7, "mean_bader_charge_e": 1.96, "mean_hirshfeld_moment_muB": 0.0}}}}, "the leads' deeper relaxed planes": {"lower Al": {"Al": {"atoms": 26, "mean_bader_charge_e": -0.01, "mean_hirshfeld_moment_muB": 0.0}}, "upper RuAl": {"Ru": {"atoms": 14, "mean_bader_charge_e": -2.27, "mean_hirshfeld_moment_muB": 0.02}, "Al": {"atoms": 14, "mean_bader_charge_e": 2.1, "mean_hirshfeld_moment_muB": 0.0}}}, "net_bader_charge_e_per_nm2": {"lower Al": 10.6, "upper RuAl": -10.6}}, "notes": ["r²SCAN found moments of up to 0.3 μB in the stack and 0.4 μB in the upper half, counting the slab's far faces. The other methods' single points lost them, so those moments may be an artefact of r²SCAN."], "structure": {"about": "The relaxed slab. Its first 26 atoms and its next 28 are perfect crystal, which the lower and the upper lead continue.", "cell_A": [[7.3901, 0.0, 0.0], [2.5523, 12.0377, 0.0], [0.0, 0.0, 33.0]], "atoms_A": [["Al", 3.151, 4.939, 8.815], ["Al", 2.603, 7.717, 8.815], ["Al", 9.446, 10.495, 8.815], ["Al", 6.345, 1.235, 8.815], ["Al", 5.797, 4.013, 8.815], ["Al", 5.249, 6.791, 8.815], ["Al", 4.701, 9.569, 8.815], ["Al", 1.601, 0.309, 8.815], ["Al", 1.053, 3.087, 8.815], ["Al", 7.895, 5.865, 8.815], ["Al", 7.347, 8.643, 8.815], ["Al", 6.8, 11.421, 8.815], ["Al", 3.699, 2.161, 8.815], ["Al", 2.092, 6.174, 6.5], ["Al", 8.934, 8.951, 6.5], ["Al", 8.386, 11.729, 6.5], ["Al", 5.286, 2.47, 6.5], ["Al", 4.738, 5.248, 6.5], ["Al", 4.19, 8.025, 6.5], ["Al", 3.642, 10.803, 6.5], ["Al", 0.541, 1.544, 6.5], ["Al", 7.384, 4.322, 6.5], ["Al", 6.836, 7.1, 6.5], ["Al", 6.288, 9.877, 6.5], ["Al", 3.187, 0.618, 6.5], ["Al", 2.64, 3.396, 6.5], ["Ru", 0.777, 3.204, 24.249], ["Ru", 5.729, 6.643, 24.249], ["Ru", 3.291, 10.083, 24.249], ["Ru", 5.691, 1.484, 24.249], ["Ru", 3.253, 4.924, 24.249], ["Ru", 8.205, 8.363, 24.249], ["Ru", 5.767, 11.802, 24.249], ["Al", 8.186, 5.783, 24.249], ["Al", 5.748, 9.223, 24.249], ["Al", 0.758, 0.624, 24.249], ["Al", 5.71, 4.064, 24.249], ["Al", 3.272, 7.503, 24.249], ["Al", 8.224, 10.942, 24.249], ["Al", 3.234, 2.344, 24.249], ["Ru", 6.948, 4.924, 26.35], ["Ru", 4.51, 8.363, 26.35], ["Ru", 9.462, 11.802, 26.35], ["Ru", 4.472, 3.204, 26.35], ["Ru", 2.034, 6.643, 26.35], ["Ru", 6.986, 10.083, 26.35], ["Ru", 1.996, 1.484, 26.35], ["Al", 6.967, 7.503, 26.35], ["Al", 4.529, 10.942, 26.35], ["Al", 6.929, 2.344, 26.35], ["Al", 4.491, 5.783, 26.35], ["Al", 2.053, 9.223, 26.35], ["Al", 4.453, 0.624, 26.35], ["Al", 2.015, 4.064, 26.35], ["Al", 6.139, 1.238, 15.762], ["Al", 5.756, 3.987, 15.805], ["Al", 5.462, 6.768, 15.845], ["Al", 4.905, 9.586, 15.719], ["Al", 1.352, 0.295, 15.797], ["Al", 0.936, 3.067, 15.858], ["Al", 8.045, 5.883, 15.789], ["Al", 7.538, 8.615, 15.701], ["Al", 6.717, 11.462, 15.619], ["Al", 3.498, 2.115, 15.82], ["Al", 3.213, 4.923, 15.888], ["Al", 2.86, 7.777, 15.778], ["Al", 9.332, 10.53, 15.693], ["Al", 5.252, 2.487, 13.457], ["Al", 4.75, 5.278, 13.56], ["Al", 4.244, 8.018, 13.42], ["Al", 3.664, 10.804, 13.478], ["Al", 0.493, 1.561, 13.49], ["Al", 7.388, 4.326, 13.473], ["Al", 6.887, 7.105, 13.501], ["Al", 6.315, 9.856, 13.38], ["Al", 3.141, 0.646, 13.43], ["Al", 2.608, 3.429, 13.549], ["Al", 2.136, 6.175, 13.456], ["Al", 9.003, 8.949, 13.45], ["Al", 8.364, 11.733, 13.409], ["Al", 4.211, 3.717, 11.164], ["Al", 3.697, 6.463, 11.132], ["Al", 3.138, 9.262, 11.121], ["Al", 0.027, 0.0, 11.135], ["Al", 6.85, 2.78, 11.143], ["Al", 6.326, 5.557, 11.155], ["Al", 5.799, 8.31, 11.116], ["Al", 5.211, 11.117, 11.125], ["Al", 2.105, 1.87, 11.148], ["Al", 1.58, 4.622, 11.147], ["Al", 8.435, 7.405, 11.134], ["Al", 7.889, 10.173, 11.115], ["Al", 4.745, 0.935, 11.126], ["Ru", 6.987, 10.064, 17.655], ["Ru", 2.002, 1.56, 17.798], ["Ru", 6.941, 4.913, 17.776], ["Ru", 4.498, 8.281, 17.739], ["Ru", 9.506, 11.857, 17.744], ["Ru", 4.458, 3.247, 17.799], ["Ru", 2.038, 6.575, 17.763], ["Al", 4.46, 0.64, 18.078], ["Al", 2.003, 4.066, 18.173], ["Al", 6.98, 7.477, 18.116], ["Al", 4.543, 10.943, 18.083], ["Al", 6.915, 2.367, 18.136], ["Al", 4.497, 5.759, 18.169], ["Al", 2.058, 9.209, 18.078], ["Ru", 5.776, 11.797, 20.048], ["Ru", 0.765, 3.207, 20.106], ["Ru", 5.737, 6.646, 20.092], ["Ru", 3.297, 10.078, 20.047], ["Ru", 5.684, 1.48, 20.074], ["Ru", 3.249, 4.925, 20.113], ["Ru", 8.211, 8.366, 20.055], ["Al", 3.237, 2.341, 20.042], ["Al", 8.183, 5.786, 20.043], ["Al", 5.75, 9.222, 19.989], ["Al", 0.766, 0.622, 20.017], ["Al", 5.708, 4.063, 20.052], ["Al", 3.269, 7.502, 20.024], ["Al", 8.229, 10.94, 19.979], ["Ru", 1.995, 1.478, 22.149], ["Ru", 6.946, 4.926, 22.16], ["Ru", 4.514, 8.369, 22.14], ["Ru", 9.463, 11.797, 22.136], ["Ru", 4.469, 3.201, 22.158], ["Ru", 2.034, 6.649, 22.151], ["Ru", 6.99, 10.084, 22.128], ["Al", 2.011, 4.063, 22.192], ["Al", 6.972, 7.51, 22.178], ["Al", 4.532, 10.941, 22.164], ["Al", 6.923, 2.338, 22.184], ["Al", 4.492, 5.789, 22.189], ["Al", 2.056, 9.225, 22.168], ["Al", 4.452, 0.62, 22.173]]}, "run_times": ["r²SCAN relaxation of a bulk crystal, in our DFT code (1 atoms): 4 s on 8 vCPUs (AMD EPYC).", "r²SCAN relaxation of a bulk crystal, in our DFT code (2 atoms): 8 s on 16 vCPUs (AMD EPYC).", "r²SCAN relaxation of the bulk crystals on their common plane lattice, in our DFT code (2 atoms): 73 s on 16 vCPUs (AMD EPYC 9755).", "search for the stack's forms with the learned potentials PET-MAD-XS and PET-MAD, 2 runs (135 atoms): 603 to 633 s each on 16 vCPUs (AMD EPYC, Intel Xeon).", "r²SCAN relaxation of the stack, in our DFT code, 6 runs (133 to 136 atoms): 96 to 309 s each on 16 vCPUs (AMD EPYC, AMD EPYC 9755, Intel Xeon, Intel Xeon 6975P-C).", "r²SCAN single point of a strained bulk crystal, in our DFT code (1 atoms): 45 s on 16 vCPUs (AMD EPYC 9755).", "r²SCAN single point, in our DFT code (135 atoms): 549 s on 32 vCPUs (AMD EPYC).", "r²SCAN relaxation of one of the parted halves, in our DFT code, 2 runs (65 to 70 atoms): 60 to 135 s each on 16 vCPUs (Intel Xeon).", "r²SCAN single point, in our DFT code, 2 runs (65 to 70 atoms): 138 to 2,829 s each on 16 vCPUs (Intel Xeon).", "PBEsol relaxation of a bulk crystal, in our DFT code (1 atoms): 4 s on 8 vCPUs (AMD EPYC).", "PBEsol relaxation of a bulk crystal, in our DFT code (2 atoms): 9 s on 16 vCPUs (AMD EPYC).", "PBEsol single point, in our DFT code, 2 runs (65 to 70 atoms): 61 to 405 s each on 16 vCPUs (AMD EPYC, Intel Xeon).", "RPBE relaxation of a bulk crystal, in our DFT code (1 atoms): 5 s on 8 vCPUs (AMD EPYC).", "RPBE relaxation of a bulk crystal, in our DFT code (2 atoms): 11 s on 16 vCPUs (AMD EPYC).", "RPBE single point, in our DFT code, 2 runs (65 to 70 atoms): 213 to 487 s each on 16 vCPUs (Intel Xeon).", "PBEsol single point, in our DFT code (135 atoms): 162 s on 32 vCPUs (AMD EPYC).", "RPBE single point, in our DFT code (135 atoms): 344 s on 32 vCPUs (AMD EPYC).", "r²SCAN transmission in our DFT code (257 atoms): 971 s on 32 vCPUs (AMD EPYC).", "PBEsol transmission in our DFT code (257 atoms): 1,056 s on 32 vCPUs (AMD EPYC).", "LAK transmission in our DFT code (257 atoms): 3,257 s on 32 vCPUs (AMD EPYC)."]}